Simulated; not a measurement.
{"formula": "Ba2YBiO6", "space_group": "Fm-3m", "property": "band gap", "method": {"name": "HSE06, without phonons or spin–orbit coupling, but for the values that name the coupling", "program": "dft", "known_error": "In our tests on 150 semiconductors to which it gave 1 to 4 eV, HSE06 missed the measured gap by 0.3 eV on average, and was up to about 1 eV too narrow in ionic ones."}, "notes": ["The change that spin–orbit coupling makes to the gap is from HSE06 made self-consistent with it.", "The remaining notes are on the crystal's structure and ground state.", "A real form can lie above another if it is made at high pressure or temperature. DFT can also misrank two forms, as r²SCAN puts rutile above anatase, and hcp Co above bcc."], "values": {"band_gap_eV": 3.86, "gap_type": "direct", "valence_top_at": "Γ", "conduction_bottom_at": "Γ", "least_direct_gap_eV": 3.86, "band_gap_with_spin_orbit_eV": 3.9, "least_direct_gap_with_spin_orbit_eV": 3.9}, "structure": {"cell": {"a": 8.604}, "sites": [["Ba", "8c", 0.25, 0.25, 0.25], ["Y", "4a", 0, 0, 0], ["Bi", "4b", 0.5, 0.5, 0.5], ["O", "24e", 0.2572, 0, 0]], "relaxed_in": "r²SCAN", "starting_structure": "a measured one from the Crystallography Open Database"}, "ground_state": {"method": "r²SCAN", "program": "dft", "energy_above_hull_meV_per_atom": 7, "band_gap_eV": 2.82, "band_gap_with_spin_orbit_eV": 2.85, "magnetic_order": "none"}, "notes_on_the_results": {"notes": ["The remaining notes are on the crystal's structure and ground state.", "The crystal lies 7 meV per atom above another structure of this formula, one built by analogy with a form of Ba₂TbBiO₆, in space group C2/m."]}, "run_times": {"this_property": ["HSE06 single point (10 atoms, 4×4×4 k-mesh): 11 s on 16 vCPUs (AMD EPYC).", "HSE06 single point with band energies (10 atoms, 3×3×3 k-mesh, bands at 1 k-point): 8 s on 16 vCPUs (AMD EPYC).", "HSE06+SOC single point with band energies (10 atoms, 3×3×3 k-mesh, bands at 1 k-point): 43 s on 16 vCPUs (AMD EPYC).", "Together these used 17 vCPU-minutes."]}}